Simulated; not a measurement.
{"property": "core-level binding energies and their shifts (XPS)", "surface": "amorphous Ta₂O₅ with 4.7 OH per nm²", "species": "HCl (hydrogen chloride), after a reaction on the surface. It is split into Cl (bonded to the surface's Ta) and H (bonded to the surface's O). Within the adsorbate 1 Cl–H bond opened.", "structure_from": "r²SCAN+rVV10 in our DFT code relaxed it, after a search with a learned potential. That search was for the whole adsorbate and met this product on the way, so other products may lie lower, and the barrier to it wasn't calculated. In that functional it lies at -1.37 eV from the clean slab and the free adsorbate.", "series": ["Core levels of the products of the adsorption of the hydrides of Si, P, S and Cl on amorphous Ta₂O₅ with 4.7 OH per nm², changing the element", "Core levels of the products of the adsorption of the hydrogen halides on amorphous Ta₂O₅ with 4.7 OH per nm², changing the halogen", "Core levels of the products of the adsorption of HCl on hydroxylated amorphous oxides, changing the oxide"], "slab": "The slab was cut from a glass that the learned potential PET-MAD-S 1.6 quenched from the melt, and that r²SCAN+rVV10 relaxed to zero stress. Its lower part is held, and carries three split water molecules. That potential placed the water, and annealed the slab, and r²SCAN+rVV10 then chose among several forms. Here its cell has 66 O, 24 Ta, 13 H and Cl in all, on 1.27 nm², which makes 0.79 of the added species per nm². This is one patch of 1.3 nm² of one glass, whose sites differ from each other and from other patches'. The clean face is metastable, as a rearranged form of a slab of 102 atoms lies about 1.0 eV lower in r²SCAN+rVV10.", "definition": "A binding energy is the energy that takes one electron out of that atom's core shell, with the other electrons relaxed and the nuclei held, as in the main line of an X-ray photoelectron spectrum (XPS). It counts from the clean face's vacuum level, with the substrate's own lines held where they are on the clean face, as spectra are aligned in practice. A measured spectrum counts from the sample's Fermi level, and so lies several eV lower, so it's the distances between the lines here, the substrate's included, that compare with one. A shift is this line less the other, so that a positive one is a higher binding energy. Its initial-state part is the change in the depth of the shell's Kohn–Sham level without a hole, and its final-state part is the rest, which is negative where the hole is better screened. Satellites, multiplets and vibrations are left out.", "method": "Plane-wave PAW DFT in VASP 6.6.1, in r²SCAN, HSE06 and PBEsol, all on that one structure, with a cutoff of 450 eV, real-space projectors, Gaussian smearing of 0.05 eV, the Γ point, and the Coulomb kernel cut off across the vacuum. The PAW files are O, Ta_pv, H and Cl_GW. Each energy is the difference of two self-consistent total energies, with and without the hole (ΔSCF). The hole is spherical and has no spin, and the rest of the core is frozen. The runs have no spin. The electron leaves the slab. Our own classical correction turns the thin slab, with a hole in every cell, into a thick solid with one hole. It treats the hole as a charge in a layered dielectric (after Komsa and Pasquarello, Phys. Rev. Lett. 110, 095505, 2013), whose permittivity is the slab's own answer to a field in r²SCAN. With a hole the bands' fillings are held, with few or no empty bands, so VASP's warnings of too few bands and of their order are expected. The energy is minimised until a step gains under 3 meV, or for at most 16 steps (twice, if those still gain over 30), in PBEsol from the ground state's orbitals, and then in each other functional from the last one's. That aims at the state which grows out of the ground state, though where the hole pulls an empty level down, electrons can drift into it. Charges are Bader's, from critic2, and count the hole's own. They're only a rough guide to a shift, since a hole makes its atom's basin swell, and the border between two atoms of one element moves easily. So a species' gain of Bader electrons overstates what the hole draws from the slab, most of all where its atom is bonded to the surface. A bond here is a distance within about 0.4 Å of the sum of two covalent radii.", "scale": "The calculation gives only differences, so each functional is made to match one measured line of each element, which no shift depends on: Cl 2p3/2 at 207.39 eV in HCl gas (as given by Beach, 1985); Ta 4f7/2 at 21.6 eV from the Fermi level in tantalum (as given by the X-Ray Data Booklet), with HSE06 made to match r²SCAN on TaCl5 gas instead; O 1s at 539.9 eV in H2O gas (as given by Ozaki et al., 2016). ", "known_errors": "Our lab check was on OH, water and small molecules on oxides, half of them on TiO₂. r²SCAN missed 14 measured shifts between two lines of one element in one sample by 0.30 eV on average, or 11% of their mean size (HSE06 by 0.31 eV and PBEsol by 0.29 eV), and by 1.1 at most, and had the right sign in 14 of the 14 of 0.2 eV or more. It missed 4 distances between lines of unlike elements by 0.34 eV on average, or 0.16% (HSE06 by 0.26 eV and PBEsol by 0.53 eV), and by 0.5 at most. That met our own marks. It had no case like this one, with such a species on this sort of substrate, so these values' errors may be larger. A transition metal's own line in a compound is less sure: r²SCAN missed 6 measured shifts of Ti, Cr, Fe and Co between gases by 0.45 eV on average, or 18% (HSE06 by 0.30 eV). The scale of Ta is set in a metallic crystal, and carries over to other materials less well. On such scales r²SCAN's binding energies of gases were off from measurements by -0.1 to +0.1 eV for Sn, -1.2 to -0.3 eV for Ti, -1.1 to -0.3 eV for Cr, +0.3 to +0.4 eV for Fe and +0.2 to +0.9 eV for Co (at most 0.3%), and no other element was tested. A distance between such a line and another element's has that error too, and shifts between like compounds should be surer. On the molecules by which we chose the PAW files, r²SCAN's shifts differed on average from those of all-electron PySCF, whose whole core relaxes, by 0.09 eV for Cl (3%; 7 molecules; 0.03 eV in the final-state part alone), 0.19 eV for Ta (6%; 3 molecules; 0.07 eV in the final-state part alone) and 0.03 eV for O (2%; 8 molecules; 0.05 eV in the final-state part alone). In tests on a few insulators and semiconductors, a line moved by 0.03 eV on average and 0.16 at most with the holes twice as far apart, at the same coverage (21 holes, in PBEsol); by 0.03 eV on average and 0.10 at most with a thicker slab (9 holes, in PBEsol); by 0.01 eV on average and 0.08 at most with a finer k-mesh (15 holes, in PBEsol); by 0.03 eV on average and 0.13 at most with a cutoff of 600 eV and exact projectors (9 holes, in r²SCAN). Between our thin slabs of one compound, the distance of the substrate's own lines from each other varies by up to about 0.4 eV (0.7 in SrTiO₃). No shift of a surface species from a free molecule was checked against measurements, and such a one also has the error of the face's vacuum level. The lines are for this coverage, and include the field of the species in the other cells. In three PBEsol tests outside metals, a quarter of the coverage moved a line by 0.14 to 0.37 eV, or 14 to 27% of the species' change to the vacuum level. A line also depends on its structure: bonds 0.02 Å shorter moved one molecule's Hf 4f by 0.22 eV.", "substrate": {"about": "Its own lines are of a hole on one atom near the clean slab's middle, which is only 6 Å under its outermost atoms, moved by their initial-state shifts to the mean of that element's atoms there.", "binding_energy_eV": {"Ta 4f7/2": {"r²SCAN": 31.09, "HSE06": 31.19, "PBEsol": 30.48}, "O 1s": {"r²SCAN": 535.23, "HSE06": 535.32, "PBEsol": 535.34}}, "standard_deviation_of_those_atoms'_levels_in_r²SCAN_eV": {"Ta": 0.24, "O": 0.39}, "electronic_permittivity_in_the_slab's_middle_in_r²SCAN": 4.7, "change_of_the_vacuum_level_from_the_clean_face's_in_r²SCAN_eV": 0.45}, "lines": [{"line": "Cl 2p3/2", "atom": "Cl1", "which_is": "Cl, bonded to Ta of the surface", "atoms_like_it_with_itself": 1, "bond_lengths_ang": {"surface Ta": [2.52]}, "hydrogen_bonds": ["accepted from O, 2.24 Å from the H"], "height_over_the_clean_face's_outermost_heavy_atom_ang": -0.7, "binding_energy_eV": {"r²SCAN": 202.88, "HSE06": 202.91, "PBEsol": 202.92}, "shifts": [{"from": "free HCl's Cl bonded to H", "eV": {"r²SCAN": -4.51, "HSE06": -4.48, "PBEsol": -4.47}, "initial-state_part_in_r²SCAN_eV": -1.88, "final-state_part_in_r²SCAN_eV": -2.63}], "in_r²SCAN": {"bader_charge_without_and_with_the_hole_e": [-0.69, 0.05], "species'_gain_of_bader_electrons_with_the_hole": 0.26, "correction_for_the_hole's_images_already_included_eV": 2.53}}, {"line": "Ta 4f7/2", "atom": "Ta2", "which_is": "surface Ta bonded to 5 O, and to Cl of the species", "atoms_like_it_with_itself": 1, "bond_lengths_ang": {"O": [1.9, 1.93, 1.94, 1.97, 2.09], "species Cl": [2.52]}, "height_over_the_clean_face's_outermost_heavy_atom_ang": -1.9, "binding_energy_eV": {"r²SCAN": 31.12, "HSE06": 31.2, "PBEsol": 30.52}, "shifts": [{"from": "the substrate's own line", "eV": {"r²SCAN": 0.04, "HSE06": 0.01, "PBEsol": 0.04}, "initial-state_part_in_r²SCAN_eV": -0.08, "final-state_part_in_r²SCAN_eV": 0.12}], "in_r²SCAN": {"bader_charge_without_and_with_the_hole_e": [2.91, 2.77], "correction_for_the_hole's_images_already_included_eV": 2.37}}, {"line": "O 1s", "atom": "O3", "which_is": "surface O bonded to 2 H and Ta", "atoms_like_it_with_itself": 1, "bond_lengths_ang": {"H": [0.97, 0.99], "Ta": [2.33]}, "hydrogen_bonds": ["donated to Cl, 2.24 Å from the H"], "height_over_the_clean_face's_outermost_heavy_atom_ang": -2.0, "binding_energy_eV": {"r²SCAN": 538.77, "HSE06": 538.84, "PBEsol": 538.64}, "shifts": [{"from": "the substrate's own line", "eV": {"r²SCAN": 3.54, "HSE06": 3.52, "PBEsol": 3.3}, "initial-state_part_in_r²SCAN_eV": 1.5, "final-state_part_in_r²SCAN_eV": 2.04}], "in_r²SCAN": {"bader_charge_without_and_with_the_hole_e": [-1.29, -0.9], "correction_for_the_hole's_images_already_included_eV": 2.37}}], "agreement_of_the_functionals": {"shifts_whose_sign_they_agree_on": 2, "shifts_whose_sign_they_disagree_on": 0, "other_shifts_within_0.1_eV_of_zero_in_one_or_more": 1, "their_mean_span": "0.10 eV, or 4% of the shifts' mean size"}, "clean_face's_top_atoms'_binding_energies_in_r²SCAN_eV": ["O bonded to H and Ta, 1.2 Å deep: 535.55", "O bonded to H and Ta, 0.3 Å deep: 537.35", "Ta bonded to 5 O, 3.6 Å deep: 30.95", "O bonded to H and 2 Ta, 1.8 Å deep: 536.95", "O bonded to 2 Ta, 3.0 Å deep: 535.31", "Ta bonded to 6 O, 2.8 Å deep: 30.89", "O bonded to 3 Ta, 2.8 Å deep: 535.59"], "structure": {"about": "In Å, with z along the outward normal. The atoms with lines are numbered, and the rest of the species and the slab's nearest atoms follow.", "cell_ang": [[11.128, 0.0, 0.0], [-0.443, 11.412, 0.0], [0.0, 0.0, 23.0]], "atoms": ["Cl1 0.00 0.00 0.00", "Ta2 -2.23 -0.24 -1.14", "O3 2.85 0.86 -1.22", "H 3.45 0.10 -1.19", "H 1.99 0.54 -0.87", "O -2.79 0.37 0.58", "O -2.89 -2.04 -0.93", "O -3.93 0.16 -1.99", "O -1.01 -0.94 -2.51", "O -1.96 1.63 -2.03", "Ta 2.47 1.75 -3.33", "H -2.21 0.53 1.32", "H 3.79 3.08 -0.07", "O 1.60 -0.18 -3.39", "O 0.99 2.55 -2.29", "O 3.81 2.93 -2.78", "Ta -3.79 1.82 -2.89", "O 3.74 0.50 -4.25", "O 4.24 3.89 -0.32", "O -2.35 -0.57 -4.66"]}, "run_times": ["the ground state of a slab in VASP, in PBEsol and then r²SCAN and then HSE06, with its answer to a field (104 atoms): 1,181 s on 16 vCPUs (AMD EPYC).", "a core hole of a slab in VASP, in PBEsol and then r²SCAN and then HSE06, 3 runs (104 atoms): 669 to 1,231 s each on 16 vCPUs (AMD EPYC, Intel Xeon)."]}